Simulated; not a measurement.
{"formula": "Sc4PtAu3", "space_group": "Pmmm", "property": "optical response and colour of a metal", "method": {"name": "r²SCAN", "program": "dft", "known_error": "In our tests on 21 metals, its reflectance near 633 nm missed the measured one by 4 percentage points in the median, but by 19 to 28 in copper, TiN and AuAl₂, and in an earlier test by 38 in VN."}, "notes": ["The spectrum is that of independent particles, without local fields or spin–orbit coupling. The free electrons' damping isn't calculated, but taken as 0.1 eV. The transitions between bands are smeared by 0.1 eV, and their lifetimes, which would smooth peaks and dips, are left out.", "A reflectance is a flat surface's at normal incidence, and the colour is that of its mirror reflection in daylight. They and ε are means over polarisations. The film is free-standing and has that mean ε, and the sunlight is AM1.5G. The sphere is far smaller than the wavelength, and a value for a range is a mean over photon energy. The dip is the lowest clear local minimum from 390 to 750 nm, and its place is only rough.", "r²SCAN puts the filled d bands of Au too high, so any transitions from them begin too low, in a true metal by some tenths of an eV.", "The lowest plasmon is taken as the first energy at which ε₁ rises through zero with an ε₂ under 2, or under 5 if that zero is sharp. The strongest peak of energy loss can lie far higher. Over 8 eV ε₁ often grazes zero, so the plasmon can be many eV wide, and another zero could have counted. Its energy hasn't been tested against measurement."], "caution": "The crystal's structure or ground state is in some doubt; see the notes after the results.", "structure": {"cell": {"a": 3.361, "b": 4.753, "c": 9.491}, "sites": [["Sc", "1a", 0, 0, 0], ["Sc", "1c", 0, 0, 0.5], ["Sc", "2r", 0, 0.5, 0.241], ["Pt", "1f", 0.5, 0.5, 0], ["Au", "1h", 0.5, 0.5, 0.5], ["Au", "2s", 0.5, 0, 0.252]], "relaxed_in": "r²SCAN", "starting_structure": "a calculated one from the Alexandria database"}, "values": {"unscreened_plasma_energy_of_free_electrons_eV": 5.64, "least_unscreened_plasma_energy_over_polarisations_eV": 5.45, "polarisation_of_plasmon_and_onset": "none, as they are those of the mean ε", "lowest_plasmon_eV": 11.97, "interband_onset_eV": null, "reflectance_percent": {"450 nm": 23, "550 nm": 34, "633 nm": 54, "650 nm": 57}, "permittivity_at_633_nm": {"ε1": -4.1, "ε2": 5.4}, "dip_in_reflectance": {"wavelength_nm": 470, "reflectance_percent": 22}, "interband_ε2": {"0.5 eV": 46, "0.75 eV": 21, "1 eV": 11, "1.25 eV": 6.3, "1.5 eV": 5.8, "2 eV": 4.9, "3 eV": 5.7, "5 eV": 9.5}, "plasmonic_quality_−ε1/ε2_at_633_nm": 0.76, "colour_CIELAB": {"L*": 67, "a*": 15, "b*": 20, "C*": 25}, "sunlight_absorbed_by_an_opaque_piece_percent": 39, "daylight_through_a_10_nm_film_percent": 62, "width_of_hyperbolic_range_eV": 0.0, "absorption_of_a_small_sphere_in_water_um2_per_um3": {"400 to 700 nm": 28, "700 to 1350 nm": 7.5}, "mean_interband_ε2_from_800_to_2500_nm": 15}, "ground_state": {"method": "r²SCAN", "program": "dft", "energy_above_hull_meV_per_atom": 10, "magnetic_order": "none"}, "notes_on_the_results": {"notes": ["The free electrons' plasma energy is 5.64 eV (5.9 along a, 5.6 along b and 5.4 along c). The mean ε₁ first rises through zero at 2.33 eV, but with an ε₂ of 4.4 that is too damped to count as a plasmon. With such a loss a zero counts only if its width is under a fifth of its energy, and this one's width is 0.91 eV. The lowest zero that is sharp, or has little loss, is the plasmon at 11.97 eV.", "Up to 8 eV, the mean ε₂ of the transitions between bands has a local peak of 12 at 5.6 eV. It is already over 1 at 0.3 eV, the lowest energy that is looked at, so no onset is given. A clear window, in which it stays under 1 just above the plasmon, is looked for only where the plasmon lies under 5 eV.", "Between 0.5 and 5 eV, a small sphere of it in water absorbs with its most prominent peak at 2.10 eV, where its cross-section for each volume is 44 μm² per μm³ and ε is −2.4 + 4.6i. The sphere's plasmon needs ε₁ near −3.5 and a small ε₂.", "The remaining notes are on the crystal's structure and ground state.", "Another structure of this formula, one built by analogy with a form of Ba₄PtAu₃, in space group Pmm2, lies 5 meV per atom below the crystal."]}, "run_times": {"this_property": ["r²SCAN single point with independent-particle optics (8 atoms, 420 k-points, 210-point k-mesh for the optics, 132 bands, k·p interpolation between the k-points): 93 s on 4 vCPUs (AMD EPYC)."]}}